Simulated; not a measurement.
{"formula": "KNaBeF4", "space_group": "P2_1/m", "property": "spin–orbit splittings at the band edges", "method": {"name": "r²SCAN with spin–orbit coupling", "program": "dft", "known_error": "In our tests on 11 semiconductors with no atom heavier than tellurium, r²SCAN's split-off energies were typically 5% under the measured ones (in Carrier and Wei, arXiv:cond-mat/0403409), while its gaps are usually too narrow, and its spin splittings have had only one test against measurement (Sakano et al., arXiv:1205.3005)."}, "notes": ["The bands, and so the gap, were made self-consistent with spin–orbit coupling, with no atom moved.", "The crystal has an inversion, which with time reversal keeps every level twofold, so no band's spins are split.", "Coordinates of k are in the reciprocal axes of the conventional cell.", "The remaining notes are on the crystal's structure and ground state.", "The gap of a halide in r²SCAN is typically 25 to 35% too narrow, by our tests."], "values": {"r²SCAN_gap_without_the_coupling_eV": 8.06, "r²SCAN_gap_with_the_coupling_eV": 8.06, "valence_top_at": "zone-boundary point k = (0.5, 0, 0)", "conduction_bottom_at": "Γ", "valence_spin_splitting_meV": 0, "valence_spin_splitting_coefficient_α_eV_Å": 0, "conduction_spin_splitting_meV": 0, "conduction_spin_splitting_coefficient_α_eV_Å": 0}, "structure": {"cell": {"a": 4.829, "b": 5.434, "c": 7.073, "beta": 105.82}, "sites": [["K", "2e", 0.206, 0.25, 0.1025], ["Na", "2e", 0.8206, 0.25, 0.5078], ["Be", "2e", 0.3833, 0.25, 0.7062], ["F", "2e", 0.3332, 0.25, 0.4789], ["F", "2e", 0.7056, 0.25, 0.8097], ["F", "4f", 0.2309, 0.0178, 0.7545]], "relaxed_in": "r²SCAN", "starting_structure": "a calculated one from the Alexandria database"}, "ground_state": {"method": "r²SCAN", "program": "dft", "energy_above_hull_meV_per_atom": 20, "magnetic_order": "none"}, "notes_on_the_results": {"notes": ["Without the coupling, neither edge is a threefold level that lies clear of the other bands, so no split-off energy is given."]}, "run_times": {"this_property": ["r²SCAN+SOC single point with band energies (14 atoms, 60 k-points, with a search for the band edges over many further k-points): 12 s on 16 vCPUs (Intel Xeon)."]}}